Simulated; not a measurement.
{"formula": "Ba2GaGeP", "space_group": "P2_1/m", "property": "Bader charges", "method": {"name": "r²SCAN+rVV10, with Bader's analysis of the density", "program": "our DFT code", "known_error": "In our tests on over 100 crystals, our DFT code's and VASP's mean charges of an element differed by 0.01 e in the median, and by about 0.3 e at most, in perchlorates, where our DFT code's match a calculation with all the electrons."}, "notes": ["A Bader charge is not an oxidation state: in a salt it's usually smaller, and in an alloy it also counts how the atoms share the space.", "Our own script averages the atoms' charges, and gives any maximum of the density on a bond between two like atoms of a non-metal or metalloid to those atoms."], "caution": "The crystal's structure or ground state is in some doubt; see the notes after the results.", "values": {"mean_charges_e": {"Ba": 1.3, "Ga": 0.07, "Ge": -1.17, "P": -1.51}, "mean_basin_volumes_Å3": {"Ba": 30.4, "Ga": 23.1, "Ge": 41.8, "P": 34.3}}, "structure": {"cell": {"a": 7.797, "b": 4.361, "c": 9.863, "beta": 107.28}, "sites": [["Ba", "2e", 0.1976, 0.25, 0.4078], ["Ba", "2e", 0.2322, 0.25, 0.9582], ["Ga", "2e", 0.5163, 0.25, 0.7392], ["Ge", "2e", 0.6599, 0.25, 0.2991], ["P", "2e", 0.8231, 0.25, 0.8245]], "relaxed_in": "r²SCAN+rVV10", "starting_structure": "a calculated one, made by putting other elements into a structure from the Materials Project or the Crystallography Open Database and relaxing it with the learned potential PET-OMat"}, "ground_state": {"method": "r²SCAN+rVV10", "program": "our DFT code", "energy_above_hull_meV_per_atom": 49, "magnetic_order": "none"}, "notes_on_the_results": {"notes": ["The remaining notes are on the crystal's structure and ground state.", "In r²SCAN+rVV10, a gap as narrow as this crystal's is often half the real one, or less."]}, "run_times": {"this_property": ["Our DFT code, r²SCAN+rVV10 single point with Bader charges (10 atoms, 120 k-points): 11 s on 16 vCPUs (AMD EPYC)."]}}